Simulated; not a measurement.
{"formula": "Al2O3", "space_group": "R-3c", "property": "the bulk modulus, at the volume where the RPA's energy is least", "method": {"name": "the RPA on the bulk modulus, starting from the crystal as relaxed in r²SCAN", "program": "VASP 6.6.1; our DFT code", "by_quantity": ["bulk modulus: RPA"], "in_general": "Exact exchange plus correlation in the random-phase approximation (RPA), on r²SCAN's orbitals, at five volumes, without vibrations. The ground state's own method gives the curve's shape. Against measurements listed by Goldzak et al. (2022) and Levämäki et al. (2014), it missed on average by 2% for seven simple insulators, 4% for ten nonmagnetic transition metals and 7% for five soft metals. r²SCAN missed by 3, 8 and 6%. VASP gives the exchange and correlation energies, or our DFT code for a soft metal, and in a check the other repeats them. Our own scripts choose the cells, combine and extrapolate the runs, and fit the curve.", "caveats": ["The correlation of the outer core of aluminium is left out. In our earlier tests, on PBE's orbitals, that left the volume too large by 0.7% in AlP, 1.1% in AlN and 2.5% in AlAs, and the error allows for it.", "The error is judged from the energies' scatter and their changes with the settings, and from the error of the volume, on which a modulus depends steeply. It leaves out the RPA's own error."]}, "notes": ["VASP calculated the energy by the RPA, with exact exchange, on r²SCAN's orbitals, at 6.96, 7.69, 8.50, 9.39 and 10.38 Å³ per atom. The cell's shape changes as it does under a slight pressure in r²SCAN. At each volume, r²SCAN relaxed the atoms.", "The correlation of the outer core of aluminium is left out. In our earlier tests, on PBE's orbitals, that left the volume too large by 0.7% in AlP, 1.1% in AlN and 2.5% in AlAs, and the error allows for it.", "The error is judged from the energies' scatter and their changes with the settings, and from the error of the volume, on which a modulus depends steeply. It leaves out the RPA's own error. The calculations went as far as 54 k-points."], "structure": {"cell": {"a": 4.759, "c": 12.995}, "sites": [["Al", "12c", 0, 0, 0.1481], ["O", "18e", 0.3064, 0, 0.25]], "relaxed_in": "r²SCAN", "starting_structure": "a measured one from the Crystallography Open Database"}, "values": {"bulk_modulus_by_the_RPA_in_GPa": 258}, "notes_on_the_results": {"notes": ["Bulk modulus by the RPA: 258 ± 14 GPa, at zero pressure and without vibrations. That is at 8.62 Å³ per atom, where its energy is least.", "From the same cells r²SCAN gives 256 GPa, at its own 8.50 Å³ per atom, and 241 at the RPA's volume. The two methods' own moduli differ by no more than the error, so this doesn't settle which is the larger.", "At those volumes the RPA's energy lies 369, 90, 0, 51 and 204 meV per atom above the lowest of them, and r²SCAN's figures are 309, 73, 0, 64 and 238.", "r²SCAN's curve is scaled and tilted to fit the RPA's energies, which scatter about it by 7.0 meV per atom. The symmetry is kept, so nothing here tests whether the crystal is stable."], "on_the_method": {"uncertainty_of_the_calculation": {"bulk modulus": "13 GPa"}}}, "run_times": {"this_calculation": ["Our DFT code, r²SCAN relaxation in a fixed cell, 5 runs (10 atoms, 448 k-points): from 4 s (3 steps) to 12 s (4 steps) on 16 vCPUs (Intel Xeon), summing to 40 s.", "Our DFT code, r²SCAN relaxation in a fixed cell, 2 runs (10 atoms, 448 k-points): 17 s (3 steps) and 37 s (4 steps) on 4 vCPUs."]}}